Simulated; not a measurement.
{"formula": "YHf2P3", "space_group": "P-3m1", "property": "Bader charges", "method": {"name": "r²SCAN, with Bader's analysis of the density", "program": "our DFT code", "known_error": "In our tests on over 100 crystals, our DFT code's and VASP's mean charges of an element differed by 0.01 e in the median, and by about 0.3 e at most, in perchlorates, where our DFT code's match a calculation with all the electrons."}, "notes": ["A Bader charge is not an oxidation state: in a salt it's usually smaller, and in an alloy it also counts how the atoms share the space.", "Our own script averages the atoms' charges, and gives any maximum of the density on a bond between two like atoms of a non-metal or metalloid to those atoms.", "Electrons between the atoms, as in an electride, count as an atom's unless the density has a maximum there.", "The values leave out spin–orbit coupling."], "structure": {"cell": {"a": 3.793, "c": 9.273}, "sites": [["Y", "1a", 0, 0, 0], ["Hf", "2d", "1/3", "2/3", 0.345], ["P", "1b", 0, 0, 0.5], ["P", "2d", "1/3", "2/3", 0.8157]], "relaxed_in": "r²SCAN", "starting_structure": "a calculated one from the Open Quantum Materials Database"}, "values": {"mean_charges_e": {"Y": 1.78, "Hf": 1.83, "P": -1.81}, "mean_basin_volumes_Å3": {"Y": 14.5, "Hf": 13.4, "P": 24.7}}, "ground_state": {"method": "r²SCAN", "program": "our DFT code", "energy_above_hull_meV_per_atom": 32, "magnetic_order": "none"}, "run_times": {"this_property": ["Our DFT code, r²SCAN single point with Bader charges (6 atoms, 882 k-points): 18 s on 4 vCPUs (AMD EPYC)."]}}